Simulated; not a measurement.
{"formula": "KIrCl2F4", "space_group": "P4_2/mcm", "property": "refractive index and optical absorption", "method": {"name": "r²SCAN by independent particles, moved to HSE06's gap, without excitons, local fields, phonons or spin–orbit coupling", "program": "dft", "known_error": "In our test on PbTe, whose gap spin–orbit coupling nearly closes, this method falsely made it a solar cell of 28% efficiency."}, "notes": ["Spin–orbit coupling, which is left out, may change the gap and this spectrum.", "The onsets share the error of HSE06's gap. In our one test on a magnet of a 4d or 5d metal HSE06's gap was about 2 eV wider than the measured one, and in 44 magnetic insulators of 3d metals it missed by 0.7 eV on average.", "The remaining notes are on the crystal's structure and ground state.", "The ground state's band edges weren't searched for again with spin–orbit coupling, so its gap with that may be too wide. The ground state's two gaps alone don't show whether spin–orbit coupling has inverted the bands.", "With spin–orbit coupling a gap in r²SCAN is usually too narrow, unless the bands are inverted, so it needn't be nearer the real one than the gap without.", "The magnetic orders were compared without spin–orbit coupling, which is strong on Ir, and can change which is lowest.", "r²SCAN can choose the wrong magnetic order, or give one to a crystal that really has none."], "caution": "Some of these results are doubtful; see the notes after them.", "structure": {"cell": {"a": 5.561, "c": 10.689}, "sites": [["K", "2b", 0, 0, 0.25], ["Ir", "2c", 0.5, 0.5, 0], ["Cl", "4i", 0.2105, 0.2105, 0], ["F", "8o", 0.3276, 0.3276, 0.3761]], "relaxed_in": "r²SCAN", "starting_structure": "a calculated one, made by putting other elements into a structure from the Materials Project or the Crystallography Open Database and relaxing it with the learned potential PET-OMat"}, "values": {"refractive_index_at_long_wavelengths": 1.84, "electronic_permittivity": 3.38, "refractive_index_at_589_nm": 2.11, "refractive_index_at_589_nm_by_polarisation": {"across c": 2.29, "along c": 1.7}, "birefringence_at_long_wavelengths": 0.269, "birefringence_at_589_nm": 0.588, "abbe_number": null, "onset_of_direct_absorption_at_1_per_μm_eV": 2.29, "onset_above_band_gap_eV": 0.75, "onset_of_direct_absorption_at_10_per_μm_eV": 2.34, "direct_absorption_at_589_nm_per_μm": 0.057, "efficiency_of_an_ideal_solar_cell_0.5_μm_thick_by_direct_absorption_percent": 8.2}, "ground_state": {"method": "r²SCAN", "program": "dft", "energy_above_hull_meV_per_atom": 28, "magnetic_order": "antiferromagnetic"}, "notes_on_the_results": {"notes": ["Spin–orbit coupling takes much of r²SCAN's gap, so this spectrum, which lacks it, may be far from the real one.", "Every transition is moved up by 1.18 eV, which makes the least direct gap 1.62 eV, as in HSE06. The band gap in HSE06 is 1.54 eV, and without phonons nothing is absorbed between the two.", "The transition across r²SCAN's least direct gap is forbidden or nearly so: its Kane energy 2|p|²/m is under 0.01 eV. The first transition at that point whose mean Kane energy is 1 eV or more lies 1.48 eV higher.", "Direct absorption that is under 1 per μm, but can still matter in a thick piece, begins at the least direct gap of 1.62 eV.", "Some polarisation reaches 1 per μm at 2.29 eV, and at 2.76 eV all of them do, a spread of 0.48 eV. By axis, it is first reached at 2.29 eV across c and 2.76 eV along c. In between, the strongest absorption falls back to 0.00 per μm, at 2.64 eV.", "Up to 9 eV, the mean ε₂, smoothed by 0.1 eV, has 7 peaks, of which the lowest in energy and the most prominent are 2.9 at 2.4 eV, 3.4 at 3.2 eV, 3.6 at 6.0 eV and 2.2 at 8.6 eV.", "Light of 589 nm lies above the direct gap, so the index there is the real part of a complex one, which we haven't tested and which can change fast with the wavelength. The mean index doesn't rise from 656 nm to 486, where it is 2.00 and 1.33, so it has no Abbe number.", "Sunlight (AM1.5G) offers 27.7 mA/cm² above the band gap of 1.54 eV, of which a film 500 nm thick on a mirror, with no reflection at its front, absorbs 7.4 by direct transitions. With only the radiative loss of a perfect absorber with that gap, a film's efficiency would be 8.2%. That is as uncertain as the absorption near the edge.", "The shift exceeds the gap that it corrects, so the strength of the absorption near the edge is uncertain. Where that absorption is strong, the index is uncertain too, even at long wavelengths. In a magnet one shift for all transitions is crude, and those within an ion's own shell, which colour many such crystals, are missing. If p, d or f levels of Ir form a band edge, spin–orbit coupling mixes them, which can brighten a weak or forbidden transition, though not one that parity forbids, and can shrink the spread between polarisations.", "The remaining notes are on the crystal's structure and ground state.", "Without a U, the gap in r²SCAN of a compound with moments on an open d shell can be several times too narrow.", "By the formula's charges, its Ir has four 5d electrons, and in an octahedron spin–orbit coupling usually leaves such an ion with no moment (J = 0). So the real crystal may well have no moments on Ir, and no order of them. In our tests K₂OsBr₆ and Ba₂YIrO₆ kept their moments even with the coupling, though both are really non-magnetic (Warzanowski et al., doi:10.1103/PhysRevB.108.125120, 2023; and Hammerath et al., arXiv:1707.06027, 2017)."]}, "run_times": {"this_property": ["HSE06 single point with band energies (32 atoms, 18 k-points, bands at 5 k-points, spin-polarised): 58 s on 32 vCPUs (Intel Xeon).", "r²SCAN single point with independent-particle optics (32 atoms, 64 k-points, 282 bands, k·p interpolation between the k-points, spin-polarised): 53 s on 16 vCPUs (AMD EPYC).", "r²SCAN single point with independent-particle optics (32 atoms, 64 k-points, 1 k-point for the optics, 59 empty bands, spin-polarised): 38 s on 16 vCPUs (Intel Xeon).", "Together these used 55 vCPU-minutes."]}}